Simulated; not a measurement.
{"formula": "Ba7BrClF12", "space_group": "P-6", "property": "electric field gradients and quadrupole couplings", "method": {"name": "r²SCAN", "program": "dft", "known_error": "In our tests on 74 crystals, 83 quadrupole couplings of various elements lay typically 10% from the measured ones, and within 25% four times in five, though small ones can be far off."}, "notes": ["The gradients are for atoms at rest. Vzz is the tensor's principal value of largest size. A coupling is the size of eQVzz/h, for the isotope's tabulated quadrupole moment Q (Stone, IAEA, INDC(NDS)-0833, 2021). A site's number counts its element's sites in the structure's order.", "The remaining notes are on the crystal's structure and ground state.", "The gap of a halide in r²SCAN is typically 25 to 35% too narrow, by our tests."], "values": {"sites": {"Ba1": {"Vzz_1e21_V_per_m2": 7.28, "asymmetry": 0.0, "isotope": "137Ba", "quadrupole_coupling_size_MHz": 41.5, "highest_NQR_line_MHz": 20.8}, "Ba2": {"Vzz_1e21_V_per_m2": -6.2, "asymmetry": 0.11, "isotope": "137Ba", "quadrupole_coupling_size_MHz": 35.4, "highest_NQR_line_MHz": 17.7}, "Ba3": {"Vzz_1e21_V_per_m2": 6.1, "asymmetry": 0.17, "isotope": "137Ba", "quadrupole_coupling_size_MHz": 34.8, "highest_NQR_line_MHz": 17.5}, "Br": {"Vzz_1e21_V_per_m2": 1.39, "asymmetry": 0.0, "isotope": "79Br", "quadrupole_coupling_size_MHz": 10.4, "highest_NQR_line_MHz": 5.18}, "Cl": {"Vzz_1e21_V_per_m2": 0.71, "asymmetry": 0.0, "Vzz_axis": "along c", "isotope": "35Cl", "quadrupole_coupling_size_MHz": 1.39, "highest_NQR_line_MHz": 0.697}, "F1": {"Vzz_1e21_V_per_m2": 0.5, "asymmetry": 0.3}, "F2": {"Vzz_1e21_V_per_m2": 0.4, "asymmetry": 0.08}, "F3": {"Vzz_1e21_V_per_m2": 0.57, "asymmetry": 0.5}, "F4": {"Vzz_1e21_V_per_m2": -1.57, "asymmetry": 0.01}}}, "structure": {"cell": {"a": 10.663, "c": 4.204}, "sites": [["Ba", "1a", 0, 0, 0], ["Ba", "3j", 0.4103, 0.1071, 0], ["Ba", "3k", 0.1078, 0.7128, 0.5], ["Br", "1c", "1/3", "2/3", 0], ["Cl", "1f", "2/3", "1/3", 0.5], ["F", "3j", 0.1213, 0.2759, 0], ["F", "3j", 0.4297, 0.3646, 0], ["F", "3k", 0.048, 0.4366, 0.5], ["F", "3k", 0.2138, 0.1144, 0.5]], "relaxed_in": "r²SCAN", "starting_structure": "a calculated one from the Materials Project"}, "ground_state": {"method": "r²SCAN", "program": "dft", "energy_above_hull_meV_per_atom": 3, "magnetic_order": "none"}, "notes_on_the_results": {"notes": ["By Löwdin's projections, Cl's p orbital along the axis of Vzz holds 1.82 electrons, and the two across it 1.83 each on average. These counts move charge from anions to cations, so they compare only between sites with like neighbours, and to about 0.03 electron. In our tests an imbalance of under 0.2 electron followed the gradient poorly."]}, "run_times": {"this_property": ["r²SCAN single point with electric field gradients (21 atoms, 144 k-points): 59 s on 4 vCPUs (Intel Xeon).", "r²SCAN single point (21 atoms, 144 k-points): 74 s on 4 vCPUs (Intel Xeon).", "Together these used 8.9 vCPU-minutes."]}}